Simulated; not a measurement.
{"material": "amorphous Ni₆₁Cu₁₆Ca₁₃Ti₁₀", "family": "amorphous metals", "design": {"base": "Ni", "second": "Ca", "second_percent": 13, "third": "Ti", "third_percent": 10, "fourth": "Cu", "fourth_percent": 16}, "nominal_atomic_percent": {"Ca": 13.0, "Cu": 16.0, "Ni": 61.0, "Ti": 10.0}, "method": "The learned potential PET-MAD-S 1.6 cooled 6 melts of about 100 atoms (starting temperature 1700 to 2000 K) at 19 to 22 K/ps, with its pressure corrected to DFT's, to 45% of their starting temperature, and then to 300 K in a few ps. r²SCAN then relaxed each glass's atoms and volume at 0 K. So fast a quench leaves more disorder than a real glass has, and the composition may really crystallise or unmix. VASP then calculated the cells in r²SCAN at one k-point, without spin. A cell counts as relaxed if no force is over 0.15 eV/Å. For the moduli, our DFT code relaxed the atoms of each cell further, to a tolerance of 0.01 eV/Å, in r²SCAN at one k-point, at VASP's volume and with spin treated as in VASP. In the cells that gave moduli, no atom moved by more than 0.05 Å. Our DFT code then relaxed the atoms again under each of six strains, at ±1%. A cell gives no moduli if an atom then moves by over 0.15 Å. The cells that stay elastic may be stiffer than the others. One k-point is coarse for a metal, so a finer mesh could move the moduli either way. The moduli are Voigt's averages, an upper bound. Neighbours are counted within the mean of their solid-angle shells, and their means are over the atoms. The mean bond length averages each kind of bond's median. In the list of neighbours alone, the pairs of Ca and Ti with any metal are instead counted up to the first minimum in each pair's radial distribution function, pooled over our metallic glasses: 5.02 Å for Ca–Ca, 3.90 Å for Ca–Cu, 4.02 Å for Ca–Ni, 4.34 Å for Ca–Ti, 3.60 Å for Cu–Ti, 3.56 Å for Ni–Ti and 3.84 Å for Ti–Ti. Those minima are broad, and cutoffs that were 0.1 Å shorter would lower the count around Ca by 4% and Ti by 3%. The longest of those pairs needn't touch. The solid-angle shells leave out a large atom's furthest neighbours, so the mean coordination number is under this list's average of 13.2, and the mean bond length is shorter than it would be over this list's pairs. Counts up to those minima weren't in the check against measurements. The formation energy is from the elements' crystals and molecules, whose runs had their own cutoff and k-meshes, with no correction.", "check_against_measurements": {"summary": "Against measurements on amorphous metals, this method's mean error, and its root-mean-square error in a change, were: density 3% high and 9% (31 cases); Young's modulus 9% low and 17% (58 cases, and 2 with no value). Over amorphous materials of all sorts, they were 1% high and 2% for 50 bond lengths, and 1% high and 13% for 53 coordination numbers. No formation energy or thermal conductivity was compared. Magnetisations were compared almost only for alloys rich in Fe, Co and Ni. The spins start parallel, so a dilute alloy can keep a moment here and really be no ferromagnet, as Co₄₅Y₅₅ did, with 0.12 T. Moduli for which DFT relaxed the atoms under strain, as here, weren't compared with measurements. In those that were, a learned potential proposed how the atoms shift, which relaxes them less fully, and so gives stiffer values. So this record's method is probably further below measured moduli, on average, than that comparison shows.", "properties": {"density": {"bar": "missed, with an error in a change of 9%, against a bar of 5.5% and 80% for predicting no change", "least_change_taken_as_resolved": "10%"}, "Young's modulus": {"bar": "unchecked", "least_change_taken_as_resolved": "22%"}}}, "density_g_per_cm3": {"mean": 6.747, "standard_error": 0.019, "cells": 6}, "youngs_modulus_gpa": {"mean": 80.055, "standard_error": 4.71, "cells": 4}, "mean_coordination": {"mean": 11.73, "standard_error": 0.058, "cells": 6}, "mean_bond_length_angstrom": {"mean": 2.649, "standard_error": 0.004, "cells": 6}, "formation_energy_ev_per_atom": {"mean": -0.056, "standard_error": 0.003, "cells": 6}, "reuss_lower_bound_on_youngs_modulus_gpa": 71.715, "neighbours": {"Ca": {"Ca": {"number": 4.41, "median_distance_angstrom": 3.739}, "Cu": {"number": 3.949, "median_distance_angstrom": 3.021}, "Ni": {"number": 10.179, "median_distance_angstrom": 3.034}, "Ti": {"number": 1.051, "median_distance_angstrom": 3.51}}, "Cu": {"Ca": {"number": 3.208, "median_distance_angstrom": 3.021}, "Cu": {"number": 1.979, "median_distance_angstrom": 2.522}, "Ni": {"number": 5.573, "median_distance_angstrom": 2.498}, "Ti": {"number": 0.854, "median_distance_angstrom": 2.761}}, "Ni": {"Ca": {"number": 2.169, "median_distance_angstrom": 3.034}, "Cu": {"number": 1.462, "median_distance_angstrom": 2.498}, "Ni": {"number": 6.492, "median_distance_angstrom": 2.459}, "Ti": {"number": 1.779, "median_distance_angstrom": 2.581}}, "Ti": {"Ca": {"number": 1.367, "median_distance_angstrom": 3.51}, "Cu": {"number": 1.367, "median_distance_angstrom": 2.761}, "Ni": {"number": 10.85, "median_distance_angstrom": 2.581}, "Ti": {"number": 1.9, "median_distance_angstrom": 3.145}}}, "notes_on_the_results": {"remarks": ["Cell 5 gave no elastic constants. An atom moved by over 0.15 Å under a strain of 1%, which doesn't count as elastic.", "Cell 6 gave no elastic constants. An atom moved by over 0.15 Å under a strain of 1%, which doesn't count as elastic."]}, "run_times": ["tight r²SCAN relaxation in our DFT code, 6 runs (100 atoms): 28 to 50 s each on 16 vCPUs (AMD EPYC, Intel Xeon).", "r²SCAN relaxations in our DFT code at a strain of each sign, 27 runs (100 atoms): 57 to 224 s each on 16 vCPUs (AMD EPYC, Intel Xeon)."]}